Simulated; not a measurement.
{"formula": "FeCo2Zn", "space_group": "P4/mmm", "property": "Bader charges", "method": {"name": "r²SCAN, with Bader's analysis of the density", "program": "our DFT code", "known_error": "In our tests on over 100 crystals, our DFT code's and VASP's mean charges of an element differed by 0.01 e in the median, and by about 0.3 e at most, in perchlorates, where our DFT code's match a calculation with all the electrons."}, "notes": ["A Bader charge is not an oxidation state: in a salt it's usually smaller, and in an alloy it also counts how the atoms share the space.", "Our own script averages the atoms' charges, and gives any maximum of the density on a bond between two like atoms of a non-metal or metalloid to those atoms.", "Electrons between the atoms, as in an electride, count as an atom's unless the density has a maximum there.", "The remaining notes are on the crystal's structure and ground state.", "r²SCAN puts the magnetic metals Cr, Fe and Co too low in energy beside many of their compounds, so one that has been made can seem unstable, most of all where that element is among its competing phases.", "r²SCAN can give a metal moments that are too large, or that the real one lacks, and can choose the wrong order."], "structure": {"cell": {"a": 3.93, "c": 3}, "sites": [["Fe", "1a", 0, 0, 0], ["Co", "2e", 0, 0.5, 0.5], ["Zn", "1c", 0.5, 0.5, 0]], "relaxed_in": "r²SCAN", "starting_structure": "a calculated one from the Alexandria database"}, "values": {"mean_charges_e": {"Fe": 0.27, "Co": -0.16, "Zn": 0.05}, "mean_basin_volumes_Å3": {"Fe": 11.1, "Co": 11.9, "Zn": 11.4}}, "ground_state": {"method": "r²SCAN", "program": "our DFT code", "energy_above_hull_meV_per_atom": 100, "magnetic_order": "ferromagnetic"}, "notes_on_the_results": {"notes": ["The remaining notes are on the crystal's structure and ground state.", "Another structure of this formula, one built by analogy with a form of FeRh₂Zn, in space group Fm-3m, lies 12 meV per atom below the crystal."]}, "run_times": {"this_property": ["Our DFT code, r²SCAN single point with Bader charges (4 atoms, 4,320 k-points, spin-polarised): 3.0 min on 4 vCPUs (Intel Xeon)."]}}